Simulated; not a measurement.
{"formula": "MnZrSe4", "space_group": "C2/m", "property": "relaxed structure and formation energy", "method": {"name": "r²SCAN+rVV10", "program": "dft", "known_error": "On layered crystals in our tests, it missed measured formation enthalpies by 0.08 eV per atom and volumes by 1.9% on average. Its competing phases and elements may have used one too. Put on one zero, their energies agreed within 0.13 meV per atom in nine of ten, but about one magnetic run in fifty ended in another state."}, "notes": ["A learned potential took the relaxation's first steps, and DFT finished it. No distortion of lower symmetry was looked for, except any that an order of spins or orbitals brings, so the crystal may be unstable against one.", "The hull is built from a list of measured and predicted phases of these elements, in the same method. Most of those were relaxed by a learned potential and then loosely by DFT, which in a few left the potential's cell as it was.", "In our tests the cohesive energies of 22 transition metals missed by 0.4 eV per atom on average, and a compound carries its elements' errors in proportion.", "The states at the Fermi level are averaged over about 0.1 eV.", "A label such as Se1 counts that element's sites, in the structure's order.", "The formation energy is relative to antiferromagnetic δ-Mn (lower in r²SCAN+rVV10 than its usual form), ω-Zr (lower in r²SCAN+rVV10 than its usual form) and trigonal Se.", "Our list of phases has no other structure of this formula, so none was compared.", "Without a U, r²SCAN+rVV10 can turn an insulating sulfide or selenide with moments into a metal, as r²SCAN did GaV₄S₈ in our tests, though most such metals had no gap in HSE06 either.", "r²SCAN+rVV10 can give a metal moments that are too large, or that the real one lacks, and can choose the wrong order."], "values": {"formation_energy_eV_per_atom": -1.058, "energy_above_hull_meV_per_atom": 81, "cohesive_energy_eV_per_atom": 4.43, "band_gap_eV": 0.0, "states_at_fermi_level_per_eV_per_atom": 0.22, "unenhanced_sommerfeld_coefficient_mJ_per_K2_per_mol_of_atoms": 0.53, "density_g_per_cm3": 5.45, "volume_Å3_per_atom": 23.45, "magnetic_order": "ferromagnetic", "kind_of_order_is_decided_in_this_method": true, "net_moment_μB_per_formula_unit": 3.03, "dimensions_of_bonding": 2, "is_polar": false, "nearest_neighbours_Å": {"Mn–Se": 2.52, "Zr–Se": 2.67}, "neighbours": {"Mn": "6 Se (2 at 2.52 and 4 at 2.54 Å) [MnSe₆ octahedron, angles 86 to 94°]", "Zr": "6 Se (4 at 2.67 and 2 at 2.68 Å) [ZrSe₆ octahedron]", "Se1": "1 Mn at 2.52 Å and 2 Zr at 2.67 Å", "Se2": "2 Mn at 2.54 Å and 1 Zr at 2.68 Å"}, "shortest_distances_of_other_pairs_Å": {"Mn–Zr": 3.64, "Mn–Mn": 3.69, "Zr–Zr": 3.69}, "lowest_mixture_of_other_formulas": [{"formula": "ZrSe3", "space_group": "P2_1/m", "share_of_atoms": 0.667, "formation_energy_eV_per_atom": -1.243, "structure_is_from": "the Materials Project"}, {"formula": "MnSe", "space_group": "P6_3/mmc", "share_of_atoms": 0.333, "formation_energy_eV_per_atom": -0.93, "structure_is_from": "the Materials Project"}], "energy_above_that_mixture_meV_per_atom": 81}, "structure": {"cell": {"a": 13.603, "b": 3.686, "c": 6.288, "beta": 116.79}, "sites": [["Mn", "2a", 0, 0, 0], ["Zr", "2d", 0, 0.5, 0.5], ["Se", "4i", 0.1274, 0, 0.4416], ["Se", "4i", 0.3776, 0, 0.0262]], "relaxed_in": "r²SCAN+rVV10", "before_relaxation": {"source": "a calculated one from the Alexandria database", "space_group": "C2/m", "cell": {"a": 14.818, "b": 3.674, "c": 6.258, "beta": 114.52}, "sites": [["Mn", "2a", 0, 0, 0], ["Zr", "2d", 0, 0.5, 0.5], ["Se", "4i", 0.1179, 0, 0.4313], ["Se", "4i", 0.3891, 0, 0.0333]]}}, "notes_on_the_results": {"notes": ["Through its 6 Se, Mn shares edges with 2 Mn and 4 Zr. Through its 6 Se, Zr shares edges with 4 Mn and 2 Zr.", "The strongest bonds, judged by their lengths, form layers, and the shortest contact between those is Se–Se at 3.58 Å.", "It has no gap, as the valence and conduction bands overlap, by at least 0.69 eV."]}, "run_times": {"relaxation_and_ground_state": ["The learned potential PET-OMat, first guess at the structure, which DFT may not use (6 atoms): 10 s on 4 vCPUs (AMD EPYC).", "r²SCAN+rVV10 single point (6 atoms, 60 k-points, spin-polarised): 12 s on 4 vCPUs (AMD EPYC).", "r²SCAN+rVV10 single point, 20 runs (spin-polarised, light settings): from 8 s (6 atoms, 405 k-points) to 52 s (24 atoms, 120 k-points) on 16 vCPUs, summing to 5.8 min.", "r²SCAN+rVV10 relaxation, 6 runs (spin-polarised): from 24 s (6 atoms, 288 k-points, 5 steps) to 2.1 min (24 atoms, 192 k-points, 5 steps) on 16 vCPUs (AMD EPYC), summing to 5.0 min.", "r²SCAN+rVV10 single point with band energies, 4 runs (6 atoms, 768 k-points, spin-polarised): from 19 s (bands at 7 k-points) to 38 s (bands at 414 k-points) on 16 vCPUs (AMD EPYC), summing to 1.8 min.", "Together these used 3.4 vCPU-hours."]}}